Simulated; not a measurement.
{"film": "amorphous In–Ga–Zn oxide (In:Ga:Zn = 5:1:6)", "defect": "one added F", "series": "Added F atoms in amorphous In–Ga–Zn oxide (In:Ga:Zn = 5:1:6), from site to site", "method": "Plane-wave PAW DFT in our DFT code, at the one k-point (¼, ¼, ¼) and at the film's own fixed lattice. r²SCAN found the structures, with the middle of a smooth cutoff at 330 eV in the searches and then at 540 eV. HSE06, DD-PBE0 and HISS are single points at those structures, at 510 eV. DD-PBE0 has 1/ε∞ = 0.256 of exact exchange, by the film's calculated ε∞, and HISS is a double range-separated hybrid. An even number of electrons was relaxed without spin, and then tested for a lower magnetic state in r²SCAN, but not in the hybrids. \"HSE06, relaxed\" is no single point, but has each structure converged again in HSE06. At each charge DFT relaxed starting structures about the site. Where a first round of those gave a form of the wanted sort, with an even number of electrons, a learned potential proposed more. The lowest form of that sort was taken, which needn't be the lowest in the cell. Where hops were searched, it then settled, step by step, into any lower minimum that it reaches with its charge kept, either over less than 0.2 eV or, if that minimum is no hop away, by a way no higher than its lowest hop. The film wasn't annealed about it. Only the ion F⁻ was searched, between the film's atoms or in the place of an O that it pushes out. The first starts lay within about 3.5 Å of the chosen O, and were followed wherever they relaxed to. A formation energy has the Fermi level at the same method's conduction edge, counts F from ½F₂ at rest, and has Kumagai and Oba's correction for a charge's images. The edges are from a 2×2×2 mesh through Γ. Electrons that spread over more than a quarter of the atoms are the band's, and give no value. Atoms' charges and spins, lengths and harmonic wavenumbers are r²SCAN's, the last with all but the defect's own atoms held. A free energy adds the ideal gases, those atoms' modes and an O₂'s spin states, less the chosen O's three modes for each O of the film that those atoms include or replace, and no other change in the film's vibrations or edges. To see whether the glass itself had relaxed, each of r²SCAN's forms was undone and relaxed, which can miss a gain. A form one hop away wasn't, and may include one. It's the end of a hop that was recorded, and others may end lower. In, Ga and Zn count as bonded to O, F or N within 2.65, 2.35 and 2.5 Å, and to Cl within 0.35 more. Two anions are bonded within 2.1 Å, or 2.3 with Cl. A metal's count of O leaves out an added O₂. Its bond to O is broken or made if it passes that length by 0.15 Å on both sides. Coordinates are in Å from the middle of the defect's anions, or from the O that has most of a lone hole, as are a form's distances to the chosen site and to other forms. The film's change leaves out any atom that is added or taken out, with its bonds.", "film's_making": "The film is modelled by 7 cubic, periodic and stoichiometric cells of 162 atoms, with no surface and no hydrogen of their own. A learned potential cooled each from a melt, at 10 K/ps from 1,900 to 700 K, at no pressure. 1 more of this film's cells was dropped for beginning to crystallise. r²SCAN relaxed the cells to zero pressure, though a cube keeps a shear stress of about 1 GPa, and aged them: it put a vacancy (neutral, and +2) or a proton at each O, or a hydride beside each metal atom, relaxed, undid that and relaxed again, and kept any form that was over 0.04 eV lower with no O–O or metal–metal bond. A wider search can still find lower ones. A sputtered or ALD film isn't made so, and its structure may differ.", "known_errors": "At 30 sites of ten such defects in three compositions, r²SCAN's search was repeated with up to twice the starts and other random shakes. Of their 55 forms, 51 kept their energy within 0.05 eV. The other four differed by 0.3 to 0.5 eV (20 to 35% of r²SCAN's mean gap), two each way, so a search can miss a lower form. In cells four times as large, relaxed again in r²SCAN at the lower cutoff and with no new search, 55 formation energies moved by 0.13 eV, and 39 levels by 0.12 (root mean squares; both about 9% of that gap). Those of charged added O, of two holes and of two trapped electrons moved by up to 0.5. At the same structures, 16 r²SCAN levels differed in VASP by 0.04 eV, and 47 formation energies by 0.08 (root mean squares; 3 and 6% of that gap).", "lab_check": "No energy or level of this defect in an amorphous film was compared with a measurement, so those and their trends with composition are unchecked. In crystals, the enthalpies of making ZnF₂ and GaF₃ from their metals' oxides and F₂, with O₂ given off, were compared with measured ones, at 298 K and with r²SCAN's harmonic modes. HSE06's were 2.5% off (0.05 eV for each F; a root mean square), within our bar of 0.2 eV, r²SCAN's and DD-PBE0's 3%, and HISS's 6%. HSE06's gap of amorphous InGaZnO₄ is 21% under measured ones, and DD-PBE0's and HISS's are 8 to 9% over.", "cell": {"atoms": "In30 Ga6 Zn36 O90", "side_Å": 12.78, "film's_density_g/cm³": 6.14}, "site": "cell 5, site 76, an O that was chosen at random, apart from its cell's others", "cell's_gap_eV": {"r²SCAN": 1.11, "HSE06": 2.16, "DD-PBE0": 2.91, "HISS": 3.03, "HSE06, relaxed": 2.22}, "calculated_static_permittivity_in_the_correction": 13.6, "charges": [{"charge": "−1", "starting_structures": "45", "it_is": "a fluoride ion", "its_anions": [{"atom": "F", "its_metals_(and_how_many_O_each_has)": "Zn at 1.98 Å (3 O), In at 2.14 Å (5 O), Zn at 2.29 Å (3 O)", "Bader_charge_e": -0.79}], "from_the_chosen_site_Å": 3.43, "film's_change": {"furthest_move": "O by 1.11 Å", "move_over_0.5_Å": "3 O and 1 Zn", "bonds_broken": "1 In–O and 3 Zn–O", "bonds_made": "1 Ga–O and 1 Zn–O"}, "atoms_within_3.5_Å_xyz": "F 0.00 0.00 0.00; Zn -0.88 -0.45 1.72; In -0.03 1.90 -0.98; Zn 1.76 0.77 1.25; O 1.57 1.00 -1.94; O 0.72 -2.57 0.41; O 0.63 0.23 2.69; O -2.67 0.03 1.04; Zn 0.44 -2.53 -1.48; O -1.91 1.27 -1.92; O 2.97 -0.50 0.52; O 1.95 2.40 0.28; O -1.34 2.80 0.50; Zn 2.85 -0.58 -1.41; O -0.95 -1.87 -2.63; Zn -3.30 0.40 -0.77", "its_own_atoms'_wavenumbers_cm⁻¹": [431, 271, 192], "formation_energy_eV": {"r²SCAN": -3.3, "HSE06": -3.41, "DD-PBE0": -3.76, "HISS": -4.28, "HSE06, relaxed": -3.44}, "of_which_the_images'_correction_in_r²SCAN_eV": 0.09, "to_add_for_a_free_energy_eV": {"against": "1 bar of F₂", "100 °C": 0.33}}], "note_on_the_runs": "A run of rough relaxations has up to four, with the time of all and the steps of the longest.", "run_times": ["rough r²SCAN relaxations of a search, in our DFT code, 13 runs (162 to 163 atoms): 142 to 1,605 s each on 4 vCPUs (AMD EPYC, Intel Xeon).", "relaxations with a learned potential, and not DFT (163 atoms): 8 s on one shared H100.", "r²SCAN relaxation and single point, in our DFT code, 2 runs (162 to 163 atoms): 139 to 340 s each on 8 vCPUs (AMD EPYC, AMD EPYC 9755).", "single points in HSE06, DD-PBE0, HISS, with the search for lower states, in our DFT code (163 atoms): 38 s on one H100.", "HSE06 relaxation and single point, in our DFT code (163 atoms): 23 s on one H100.", "r²SCAN force constants by finite differences, in our DFT code, 2 runs (162 to 163 atoms): 169 to 171 s each on 8 vCPUs (AMD EPYC).", "the molecule F₂ in each method, with its modes, in our DFT code (2 atoms): 209 s on 8 vCPUs (AMD EPYC 9755).", "rough r²SCAN relaxations of a search, in our DFT code (162 atoms): 46 s on 8 vCPUs (AMD EPYC).", "r²SCAN relaxation and single point, in our DFT code (162 atoms): 17 s on one H200.", "single points in HSE06, DD-PBE0, HISS, with the search for lower states, in our DFT code (162 atoms): 48 s on one H200.", "HSE06 relaxation and single point, in our DFT code (162 atoms): 26 s on one H200.", "single points in r²SCAN, HSE06, DD-PBE0, HISS, with the search for lower states, in our DFT code (162 atoms): 128 s on one H200.", "single points in HSE06, with the search for lower states, in our DFT code (162 atoms): 34 s on one H200."]}